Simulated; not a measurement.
{"formula": "TaNi3Pt4", "space_group": "I4/mmm", "property": "surface energy and work function", "of": {"face": "(1 0 1)", "termination": "half a plane of Ni, with Pt at 0.47 Å, Ni at 0.92 Å, Pt at 1.40 Å and Ta at 1.87 Å beneath it as cut"}, "method": {"name": "r²SCAN on a slab", "program": "dft", "known_error": "In our r²SCAN tests on four faces of Fe and Ni, work functions were 0.25 to 1.0 eV too low, and Fe's mean surface energy matched measurement; other magnets' are untested."}, "notes": ["Those differ slightly, which adds to the error of any difference between the runs, and can by itself fail a check.", "The slab was started in the crystal's magnetic order, and no other was tried at the face.", "The surface stress is rough: in our test on one face of a metal, it went from 0.8 to 1.9 N/m with the mesh and the thickness.", "The moments are sizes, for each element's outermost atoms, however deep those lie. Each is within a sphere whose radius is about 0.4 of its atom's shortest bond, so a change in that bond at the face changes the value by that alone.", "The cut leaves half of one plane on each side, and a face that ends in a whole plane can have very different values.", "The slab is bare and stoichiometric. A learned potential (PET-OMat) chose its cut and starting positions, from which r²SCAN relaxed it. A reconstruction may have been missed, and no other thickness was tried.", "The values leave out spin–orbit coupling.", "The remaining notes are on the crystal's structure and ground state.", "r²SCAN can give a metal moments that are too large, or that the real one lacks, and can choose the wrong order."], "caution": "The crystal's structure or ground state is in some doubt; see the notes after the results.", "values": {"surface_energy_J_per_m2": 2.46, "work_function_eV": 4.91, "tensile_surface_stress_averaged_over_directions_N_per_m": 2.0, "outer_atoms_move_out_from_slab_middle_A": {"Ni": -0.24}, "moment_within_spheres_of_topmost_atoms_μB": {"Ni": 0.65}, "their_moment_within_spheres_in_the_crystal_μB": {"Ni": 0.32}}, "structure": {"cell": {"a": 3.867, "c": 14.806}, "sites": [["Ta", "2a", 0, 0, 0], ["Ni", "2b", 0, 0, 0.5], ["Ni", "4e", 0, 0, 0.2535], ["Pt", "8g", 0, 0.5, 0.1267]], "relaxed_in": "r²SCAN", "starting_structure": "a calculated one from the Alexandria database", "slab": {"atoms": 48, "thickness_A": 11.2, "surface_cell": {"a": 7.73, "b": 7.89, "gamma": 104.1}}}, "ground_state": {"method": "r²SCAN", "program": "dft", "energy_above_hull_meV_per_atom": 29, "magnetic_order": "antiferromagnetic", "kind_of_order_is_decided_in_this_method": false}, "notes_on_the_results": {"notes": ["The cut breaks 27.0 Ni–Pt (2.62 to 2.69 Å), 13.5 Pt–Pt (2.73 to 2.74 Å), 6.8 Ni–Ni (2.73 to 2.74 Å), 6.8 Ta–Ni (2.73 to 2.74 Å) and 6.8 Ta–Pt (2.69 Å) bonds per nm², for the two new faces together.", "Another cut of this face gives 2.49 J/m², as the mean of its two sides.", "The remaining notes are on the crystal's structure and ground state.", "The magnetic order is undecided, since the lowest states are too close to rank with confidence.", "In its magnetic order, a distortion strains the crystal by up to 0.3%, which is averaged out in the structure that is given."]}, "run_times": {"this_property": ["The learned potential PET-OMat, first guess at the structure, which DFT may not use (16 atoms): 8 s on 4 vCPUs (Intel Xeon).", "The learned potential PET-OMat, screening and relaxations of candidate slabs, 3 runs (at most 96 atoms): from 45 s (1 face) to 3.6 min (13 faces) on 16 vCPUs (AMD EPYC), summing to 5.2 min.", "r²SCAN relaxation in a fixed cell (48 atoms, 28 k-points, spin-polarised, cell with vacuum, 5 steps): 15 min on 16 vCPUs (AMD EPYC).", "r²SCAN relaxation in a fixed cell (32 atoms, 49 k-points, spin-polarised, cell with vacuum, 4 steps): 7 s on one H100 GPU.", "r²SCAN single point, 3 runs (spin-polarised): from 79 s (16 atoms, 900 k-points) to 7.1 min (48 atoms, 60 k-points, cell with vacuum) on 16 vCPUs (AMD EPYC), summing to 11 min.", "r²SCAN single point (32 atoms, 100 k-points, spin-polarised, cell with vacuum): 9 s on one H100 GPU.", "r²SCAN relaxation in a fixed cell, with its SCF unconverged (48 atoms, 25 k-points, spin-polarised, cell with vacuum): 71 min on 16 vCPUs (Intel Xeon).", "r²SCAN relaxation in a fixed cell (48 atoms, 25 k-points, spin-polarised, cell with vacuum, 5 steps): 2.3 h on 32 vCPUs (Intel Xeon).", "r²SCAN single point, 3 runs (spin-polarised): from 2.1 min (16 atoms, 882 k-points) to 5.6 min (48 atoms, 49 k-points, cell with vacuum) on 16 vCPUs, summing to 12 min.", "r²SCAN relaxation in a fixed cell (48 atoms, 25 k-points, spin-polarised, cell with vacuum, 5 steps): 10 min on 16 vCPUs (Intel Xeon).", "Together these used 106 vCPU-hours and 16 s of an H100.", "These runs were for 4 cuts of its faces together."]}}